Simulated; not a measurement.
{"formula": "Sr3Mn2Cu2As4", "space_group": "P-3m1", "property": "refractive index and optical absorption", "method": {"name": "r²SCAN by independent particles, moved to HSE06's gap, without excitons, local fields, phonons or spin–orbit coupling", "program": "dft", "known_error": "We have no test on magnets, and in our tests on 54 other crystals with direct gaps over 1.2 eV, it missed the refractive index measured below the gap by 3% on average."}, "notes": ["In a magnet one shift for all transitions is crude, and those within an ion's own shell, which colour many such crystals, are missing.", "HSE06 can hold up moments and open a false gap in a compound that is really a metal, as many with one d electron or a mixed valence are.", "The onsets share the error of HSE06's gap. In our tests on 44 magnetic insulators of 3d metals, HSE06 missed the measured gap, mostly an edge of absorption, by 0.7 eV on average, and was usually too wide.", "The remaining notes are on the crystal's structure and ground state.", "A non-collinear magnetic order, of which none was calculated, may be lower.", "r²SCAN can choose the wrong magnetic order, or give one to a crystal that really has none."], "caution": "Some of these results are doubtful; see the notes after them.", "values": {"refractive_index_at_long_wavelengths": 3.19, "electronic_permittivity": 10.2, "refractive_index_at_589_nm": 3.97, "refractive_index_at_589_nm_by_polarisation": {"across c": 4.02, "along c": 3.87}, "birefringence_at_long_wavelengths": 0.247, "birefringence_at_589_nm": 0.156, "abbe_number": null, "onset_of_direct_absorption_at_1_per_μm_eV": 1.3, "onset_above_band_gap_eV": 0.68, "onset_of_direct_absorption_at_10_per_μm_eV": 2.03, "direct_absorption_at_589_nm_per_μm": 11, "efficiency_of_an_ideal_solar_cell_0.5_μm_thick_by_direct_absorption_percent": 10.7}, "structure": {"cell": {"a": 4.264, "c": 15.852}, "sites": [["Sr", "1a", 0, 0, 0], ["Sr", "2c", 0, 0, 0.2693], ["Mn", "2d", "1/3", "2/3", 0.4468], ["Cu", "2d", "1/3", "2/3", 0.8647], ["As", "2d", "1/3", "2/3", 0.1347], ["As", "2d", "1/3", "2/3", 0.6056]], "relaxed_in": "r²SCAN", "starting_structure": "a calculated one from the Alexandria database"}, "ground_state": {"method": "r²SCAN", "program": "dft", "energy_above_hull_meV_per_atom": 0, "magnetic_order": "antiferromagnetic"}, "notes_on_the_results": {"notes": ["Every transition is moved up by 0.37 eV, which makes the least direct gap 1.27 eV, as in HSE06. The band gap in HSE06 is 0.62 eV, and without phonons nothing is absorbed between the two.", "The transition across r²SCAN's least direct gap, at Γ, is allowed: its Kane energy 2|p|²/m is 5.82 eV, as a mean over polarisations (8.7 across c and 0.00 along c). That is summed over the 2 transitions within about 0.03 eV of the lowest.", "Some polarisation reaches 1 per μm at 1.28 eV, and at 1.63 eV all of them do, a spread of 0.35 eV. By axis, it is first reached at 1.28 eV across c and 1.63 eV along c.", "Up to 8 eV, the mean ε₂, smoothed by 0.1 eV, has peaks of 14 at 2.7 eV and 7.2 at 6.3 eV.", "Light of 589 nm lies above the direct gap, so the index there is the real part of a complex one, which we haven't tested and which can change fast with the wavelength. The mean index rises by 0.4371 from 656 to 486 nm, for an Abbe number of 6.8, which doesn't count, since the crystal absorbs at or near those wavelengths.", "Sunlight (AM1.5G) offers 61.6 mA/cm² above the band gap of 0.62 eV, of which a film 500 nm thick on a mirror, with no reflection at its front, absorbs 35.1 by direct transitions. With only the radiative loss of a perfect absorber with that gap, a film's efficiency would be 10.7%. With so indirect a gap a real film also absorbs with a phonon's help, as silicon does, and could be far more efficient.", "The remaining notes are on the crystal's structure and ground state.", "Calculated moments can open a gap as narrow as this crystal's in one that is really a metal, as r²SCAN's do in TaSe₂, though a real gap may also be wider."]}, "run_times": {"this_property": ["HSE06 single point with band energies (11 atoms, 36 k-points, bands at 2 k-points, spin-polarised): 3.0 min on 16 vCPUs (Intel Xeon).", "HSE06 single point (11 atoms, 36 k-points, spin-polarised): 64 s on 16 vCPUs (Intel Xeon).", "r²SCAN single point with independent-particle optics (11 atoms, 288 k-points, 151 bands, k·p interpolation between the k-points, spin-polarised): 1.9 min on 16 vCPUs (Intel Xeon).", "r²SCAN single point with independent-particle optics (11 atoms, 288 k-points, 1 k-point for the optics, 42 empty bands, spin-polarised): 1.8 min on 16 vCPUs (Intel Xeon).", "Together these used 2.1 vCPU-hours."]}}